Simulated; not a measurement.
{"formula": "Al2SbAs", "space_group": "I-42d", "property": "point defect", "of": {"defect": "As on Al's site"}, "method": {"name": "HSE06 supercell at one k-point, with the atoms held where r²SCAN+rVV10 left them after a search in PBEsol, and corrected for its size", "program": "VASP 6.6.1, with our DFT code for the band gap and the permittivities, and pydefect 0.10.1 for the correction", "known_error": "This sort of defect wasn't checked systematically, but donors' levels deeper than 0.1 eV were 0.3 eV from measured ones on average, and anion vacancies' 0.5 eV."}, "notes": ["Charges from +2 to −2 were calculated, in a supercell of 48 atoms whose images lie 11.1 Å apart. There, at one mean-value k-point, away from Γ, VASP relaxed 16 defect structures with PBEsol, and then, with r²SCAN+rVV10, the best at each charge that the defect held. A relaxation stops, often at its first step in the second functional, once it is predicted to gain under 4 meV more in the first or 8 meV in the second, and that gain is counted. One that runs out of steps may have up to 50 meV left. The size correction (after Kumagai and Oba) uses a static permittivity of 11.0 to 11.1 by axis.", "Only the nearest neighbours are listed, so longer bonds may be left out.", "The remaining notes are on the crystal's structure and ground state.", "The gap in r²SCAN+rVV10 is typically 20 to 30% too narrow, by our tests.", "With spin–orbit coupling a gap in r²SCAN+rVV10 is usually too narrow, so it needn't be nearer the real one than the gap without."], "structure": {"cell": {"a": 5.914, "c": 11.784}, "sites": [["Al", "8d", 0.2763, 0.25, 0.125], ["Sb", "4a", 0, 0, 0], ["As", "4b", 0, 0, 0.5]], "relaxed_in": "r²SCAN+rVV10", "starting_structure": "a calculated one from the Alexandria database"}, "values": {"host_band_gap_eV": 1.83, "stable_charges": [2, 1, 0], "transition_levels": [{"charges": "+2/+1", "above_valence_band_eV": 0.38, "below_conduction_band_eV": 1.45}, {"charges": "+1/0", "above_valence_band_eV": 0.81, "below_conduction_band_eV": 1.02}]}, "ground_state": {"method": "r²SCAN+rVV10", "program": "our DFT code", "energy_above_hull_meV_per_atom": 18, "magnetic_order": "none"}, "notes_on_the_results": {"notes": ["VASP then ran HSE06 on five of the defect's structures and on the perfect cell, with the atoms held. Those are the states that were stable in r²SCAN or might become so, and the hybrid hasn't tested any other charge. The valence-band top is the perfect cell's highest level, moved by r²SCAN's step from its k-point to the true top, and the gap of 1.8 eV is HSE06's by our DFT code. These values leave out spin–orbit coupling, which narrows the ground state's gap by 0.14 eV.", "As the Fermi level rises through the gap, the defect's charge goes from +2 to +1, then 0. (+2/+1) lies 0.38 eV above the valence-band top and 1.45 eV below the conduction-band bottom. (+1/0) lies 0.81 eV above the valence-band top and 1.02 eV below the conduction-band bottom. No negative state was found to be stable in the gap (though the crossing (0/−1) lies only 0.15 eV inside the conduction band).", "Counting from the valence-band top, the study from r²SCAN+rVV10's energies, in the same gap, has (+2/+1) at 0.29 eV; (+1/0) at 0.74 eV.", "At a charge of +2, it has 2 As at 2.51 Å and 2 Sb at 2.69 Å, where Al had 2 As at 2.47 Å and 2 Sb at 2.65 Å. At a charge of +1, with one unpaired electron and 81% of the atoms' spin on three As and two Sb, it has 2 As at 2.57 Å and 2 Sb at 2.71 Å, where Al had 2 As at 2.47 Å and 2 Sb at 2.65 Å. At a charge of 0, it has 2 As at 2.63 Å and 2 Sb at 2.73 Å, where Al had 2 As at 2.47 Å and 2 Sb at 2.65 Å."]}, "run_times": {"this_property": ["Our DFT code, r²SCAN single point, 2 runs (8 atoms): 6 s (75 k-points) and 6 s (200 k-points) on 4 vCPUs.", "Our DFT code, r²SCAN single point with band energies, 3 runs (8 atoms): from 7 s (75 k-points, bands at 49 k-points) to 8 s (5×5×5 k-mesh, bands at 4 k-points) on 4 vCPUs, summing to 22 s.", "Our DFT code, HSE06 single point with band energies (8 atoms, 75 k-points, bands at 2 k-points): 37 s on 16 vCPUs (AMD EPYC).", "Our DFT code, r²SCAN DFPT Γ-point phonons, permittivity and Born charges with their ground state (8 atoms, 75 k-points, 7×7×7 k-mesh for the density and further k-points of its own for the field's response): 34 s on 16 vCPUs (AMD EPYC).", "pydefect, finite-size charge corrections, 19 runs: 2 to 4 s each on 4 vCPUs (AMD EPYC), summing to 57 s.", "Its runs, timed or not, include those on the perfect crystal, and the semilocal search for the defect's structures."]}}